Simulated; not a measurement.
{"formula": "Na4Tm3ScTe8", "space_group": "R-3m", "property": "effective masses", "method": {"name": "r²SCAN+rVV10 without spin–orbit coupling or phonons, as the bare bands' conductivity masses, averaged over each edge's carriers at 300 K", "program": "Our DFT code and BoltzTraP2 26.3.1", "known_error": "We have no test with 4f electrons in the core, and in our tests against HSE06 with spin–orbit coupling, r²SCAN's mean masses were 8% off for the electrons of 12 semiconductors and 13% off for the holes of nine, which were mostly too light."}, "notes": ["A carrier's mass is the harmonic mean over directions.", "The distance to the next band is the least at one k-point, among the states within 0.1 eV of the edge.", "Spin–orbit coupling on its heavy atoms can change the masses markedly.", "Real 4f levels, which are left out, can lie within the gap, and then take the place of a band edge.", "Spin–orbit coupling splits a degenerate valence top, and can make the holes' density-of-states mass lighter.", "The calculated cell is nearly 4 copies of a smaller one. That folds the bands, so the next band can be the same one, brought from another wavevector.", "The remaining notes are on the crystal's structure and ground state.", "Tm is calculated as trivalent, with its 4f electrons held in the core, so their moment and levels are left out. Its PAW file is pslibrary's, regenerated with an added f projector that was set by agreement with VASP.", "Tm's empty 4f level may really lie below the conduction band, and narrow the gap.", "The gap in r²SCAN+rVV10 is typically 20 to 30% too narrow, by our tests.", "With spin–orbit coupling a gap in r²SCAN+rVV10 is usually too narrow, so it needn't be nearer the real one than the gap without.", "The ground state's values with spin–orbit coupling are our DFT code's without it, plus the changes that VASP finds in r²SCAN, since our DFT code can't add it with our PAW files that hold 4f electrons in the core."], "caution": "The crystal's structure or ground state is in some doubt; see the notes after the results.", "values": {"electron_mass_mₑ": 0.6, "electron_masses_by_direction_mₑ": {"in the ab plane": 0.51, "along c": 0.91}, "electron_density_of_states_mass_mₑ": 1.7, "effective_density_of_conduction_states_at_300_K_per_cm3": 5.4e+19, "distance_to_the_next_conduction_band_eV": 0.0, "hole_mass_mₑ": 0.48, "hole_masses_by_direction_mₑ": {"in the ab plane": 0.34, "along c": 2.7}, "hole_density_of_states_mass_mₑ": 1.0, "effective_density_of_valence_states_at_300_K_per_cm3": 2.6e+19, "distance_to_the_next_valence_band_eV": 0.0}, "structure": {"cell": {"a": 8.621, "c": 22.245}, "sites": [["Na", "3a", 0, 0, 0], ["Na", "9e", 0.5, 0, 0], ["Tm", "9d", 0.5, 0, 0.5], ["Sc", "3b", 0, 0, 0.5], ["Te", "6c", 0, 0, 0.2444], ["Te", "18h", 0.1633, 0.8367, 0.5762]], "relaxed_in": "r²SCAN+rVV10", "starting_structure": "a calculated one from the Alexandria database"}, "ground_state": {"method": "r²SCAN+rVV10", "program": "our DFT code", "energy_above_hull_meV_per_atom": 3, "magnetic_order_without_4f_moments": "none"}, "notes_on_the_results": {"notes": ["Three bands meet at the conduction bottom, to within 5 meV.", "Two bands meet at the valence top, to within 5 meV.", "The remaining notes are on the crystal's structure and ground state.", "The ground state's band edges weren't searched for again with spin–orbit coupling, so its gap with that may be too wide."]}, "run_times": {"this_property": ["Our DFT code, r²SCAN+rVV10 single point with band energies, 6 runs (16 atoms, 25 k-points): from 5 s (bands at 19 k-points) to 32 s (bands at 118 k-points) on 16 vCPUs, summing to 1.8 min.", "BoltzTraP2, band interpolation and Boltzmann transport (16 atoms, 6 bands, 619 irreducible k-points): 10 s on 4 vCPUs (AMD EPYC).", "Together these used 29 vCPU-minutes."]}}